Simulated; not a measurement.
{"formula": "Sr2Pt3SnGe4", "space_group": "P-4m2", "property": "Bader charges", "method": {"name": "r²SCAN, with Bader's analysis of the density", "program": "our DFT code", "known_error": "In our tests on over 100 crystals, our DFT code's and VASP's mean charges of an element differed by 0.01 e in the median, and by about 0.3 e at most, in perchlorates, where our DFT code's match a calculation with all the electrons."}, "notes": ["Sites are numbered by element in the order of the structure's list, and are given only where an element's atoms differ by 0.05 e or more.", "A Bader charge is not an oxidation state: in a salt it's usually smaller, and in an alloy it also counts how the atoms share the space.", "Our own script averages the atoms' charges, and gives any maximum of the density on a bond between two like atoms of a non-metal or metalloid to those atoms.", "Electrons between the atoms, as in an electride, count as an atom's unless the density has a maximum there.", "The values leave out spin–orbit coupling."], "values": {"mean_charges_e": {"Sr": 1.41, "Pt": -1.16, "Sn": 0.26, "Ge": 0.1}, "charges_of_unlike_sites_e": {"Pt1": -1.03, "Pt2": -1.23, "Ge1": 0.34, "Ge2": 0.34, "Ge3": -0.14}, "mean_basin_volumes_Å3": {"Sr": 18.1, "Pt": 25.3, "Sn": 22.5, "Ge": 18.2}}, "structure": {"cell": {"a": 4.412, "c": 10.645}, "sites": [["Sr", "2g", 0, 0.5, 0.2607], ["Pt", "1a", 0, 0, 0], ["Pt", "2g", 0, 0.5, 0.6147], ["Sn", "1b", 0.5, 0.5, 0], ["Ge", "1c", 0.5, 0.5, 0.5], ["Ge", "1d", 0, 0, 0.5], ["Ge", "2g", 0, 0.5, 0.8474]], "relaxed_in": "r²SCAN", "starting_structure": "a calculated one from the Alexandria database"}, "ground_state": {"method": "r²SCAN", "program": "our DFT code", "energy_above_hull_meV_per_atom": 46, "magnetic_order": "none"}, "run_times": {"this_property": ["Our DFT code, r²SCAN single point with Bader charges (10 atoms, 432 k-points): 54 s on 4 vCPUs (Intel Xeon)."]}}